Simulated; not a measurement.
{"formula": "Ba3Ga4O9", "space_group": "P-1", "property": "electronic permittivity and Born charges", "method": {"name": "HSE06 perturbation theory, with the ions held, on the structure from r²SCAN", "program": "dft", "known_error": "In our tests of HSE06 on 19 crystals without moments, the electronic permittivity was typically 2% from the measured one, and at worst 35% too low."}, "notes": ["Those differ slightly, which adds to the error of any difference between the runs, and can by itself fail a check.", "The indices and the reflectance, at normal incidence, hold well below the gap and above the vibrations, and the polarisability is by Clausius and Mossotti's relation. A single permittivity is a mean over directions, and the single index and the reflectance follow from the mean electronic permittivity. The principal indices are listed lowest first, and the birefringence is their spread.", "Tensors have x along a and y in the plane of a and b, and a Born tensor is that of the atom at its site's listed position, with a row for each direction of the field. An element's sites are numbered in the structure's order.", "The structure's stability wasn't tested in HSE06.", "The remaining notes are on the crystal's structure and ground state.", "The gap in r²SCAN is typically 20 to 30% too narrow, by our tests."], "caution": "Some of these results are doubtful; see the notes after them.", "values": {"electronic_permittivity": 3.08, "refractive_index": 1.76, "principal_refractive_indices": [1.749, 1.753, 1.766], "birefringence": 0.017, "reflectance_below_the_gap": 0.075, "electronic_polarisability_Å3_per_formula_unit": 26.2, "electronic_permittivity_tensor": [[3.07, 0.01, -0.02], [0.01, 3.08, -0.02], [-0.02, -0.02, 3.09]], "born_charges_e": [{"site": "Ba1", "mean": 2.65, "tensor": [[2.84, -0.14, -0.16], [-0.08, 2.72, 0.07], [-0.18, 0.09, 2.39]]}, {"site": "Ba2", "mean": 2.6, "tensor": [[2.66, -0.01, -0.06], [-0.01, 2.65, 0], [-0.05, 0.01, 2.49]]}, {"site": "Ba3", "mean": 2.61, "tensor": [[2.63, 0.22, -0.12], [0.18, 2.3, -0.02], [-0.03, -0.07, 2.91]]}, {"site": "Ga1", "mean": 2.6, "tensor": [[2.56, -0.08, 0.16], [0, 2.45, -0.1], [-0.06, -0.01, 2.8]]}, {"site": "Ga2", "mean": 2.64, "tensor": [[2.45, 0.01, 0.17], [-0.06, 2.88, 0.16], [0.1, -0.12, 2.6]]}, {"site": "Ga3", "mean": 2.65, "tensor": [[2.53, 0.02, -0.01], [0.05, 2.74, -0.42], [0.14, -0.22, 2.69]]}, {"site": "Ga4", "mean": 2.56, "tensor": [[2.36, 0.08, -0.05], [0, 2.61, 0.07], [0.03, 0.08, 2.7]]}, {"site": "O1", "mean": -2.13, "tensor": [[-2.4, 0.15, 0.22], [0.17, -1.84, 0.14], [0.28, 0.09, -2.14]]}, {"site": "O2", "mean": -2.02, "tensor": [[-1.63, 0.43, -0.17], [0.38, -1.83, 0.07], [-0.15, 0.16, -2.61]]}, {"site": "O3", "mean": -1.98, "tensor": [[-2.22, 0.06, 0.15], [0.05, -2.31, 0.18], [0.12, 0.17, -1.42]]}, {"site": "O4", "mean": -2.0, "tensor": [[-1.98, -0.15, 0.15], [-0.1, -2.3, 0.35], [0.09, 0.31, -1.72]]}, {"site": "O5", "mean": -2.05, "tensor": [[-1.86, -0.34, -0.27], [-0.35, -1.98, -0.3], [-0.29, -0.25, -2.31]]}, {"site": "O6", "mean": -2.08, "tensor": [[-2.06, -0.15, 0.2], [-0.11, -2.14, -0.04], [0.21, -0.05, -2.05]]}, {"site": "O7", "mean": -1.99, "tensor": [[-1.91, 0.19, 0.11], [0.21, -2.33, -0.2], [0.13, -0.21, -1.74]]}, {"site": "O8", "mean": -2.03, "tensor": [[-2.01, -0.1, -0.35], [-0.1, -1.64, 0.05], [-0.4, 0.01, -2.45]]}, {"site": "O9", "mean": -2.02, "tensor": [[-1.96, -0.2, 0.01], [-0.23, -1.98, -0.01], [0.08, 0.01, -2.13]]}]}, "structure": {"cell": {"a": 7.036, "b": 8.292, "c": 9.959, "alpha": 85.29, "beta": 73.96, "gamma": 73.74}, "sites": [["Ba", "2i", 0.053, 0.0558, 0.1884], ["Ba", "2i", 0.1789, 0.5629, 0.1584], ["Ba", "2i", 0.2962, 0.2181, 0.4654], ["Ga", "2i", 0.2592, 0.7321, 0.433], ["Ga", "2i", 0.3325, 0.5581, 0.7288], ["Ga", "2i", 0.407, 0.1803, 0.8032], ["Ga", "2i", 0.4356, 0.8171, 0.9127], ["O", "2i", 0.0348, 0.7996, 0.3651], ["O", "2i", 0.1925, 0.7173, 0.6246], ["O", "2i", 0.2211, 0.3786, 0.7754], ["O", "2i", 0.2638, 0.0286, 0.8887], ["O", "2i", 0.2846, 0.6718, 0.8927], ["O", "2i", 0.3048, 0.235, 0.1973], ["O", "2i", 0.3912, 0.5146, 0.361], ["O", "2i", 0.4122, 0.7927, 0.1027], ["O", "2i", 0.428, 0.8799, 0.3788]], "relaxed_in": "r²SCAN", "starting_structure": "a calculated one from the Materials Project"}, "ground_state": {"method": "r²SCAN", "program": "dft", "energy_above_hull_meV_per_atom": 0, "magnetic_order": "none"}, "notes_on_the_results": {"notes": ["The field's k-mesh was a little too coarse. So HSE06's response is corrected by two thirds of the change that r²SCAN shows from that mesh to a converged one, since HSE06's electronic permittivity changed by about that share in our tests. Uncorrected, the mean electronic permittivity is 3.06."]}, "run_times": {"this_property": ["HSE06 single point (32 atoms, 6 k-points): 23 s on 16 vCPUs (AMD EPYC).", "HSE06 DFPT permittivity and Born charges with their ground state (32 atoms, 6 k-points): 22 min on 16 vCPUs (AMD EPYC).", "r²SCAN DFPT permittivity and Born charges with their ground state (32 atoms, 6 k-points): 2.1 min on 16 vCPUs (AMD EPYC).", "r²SCAN DFPT permittivity and Born charges with their ground state (32 atoms, 18 k-points, further k-points of its own for the field's response): 68 s on 16 vCPUs (AMD EPYC).", "Together these used 6.9 vCPU-hours."]}}